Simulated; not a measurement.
{"formula": "LaMg2Ni9", "space_group": "R-3m", "property": "magnetic ground state among collinear orders", "method": {"name": "r²SCAN", "program": "dft", "known_error": "On metals of V to Ni other than oxides and halides in our tests, it told rightly whether a magnet has a net moment or is an antiferromagnet in 82 of 96, made strong magnets' net moments 14% too large on average, and gave moments to 13 of 22 that have no magnetic order. Its competing phases and elements may have used one too. Put on one zero, their energies agreed within 0.13 meV per atom in nine of ten, but about one magnetic run in fifty ended in another state."}, "notes": ["The moments are spins alone, and a site's is that within a sphere whose radius is about 0.4 of its atom's shortest bond.", "A label such as Ni1 counts that element's sites, in the structure's order.", "Moments that are too large can reverse the polarisation's sign, as they do in iron.", "In our tests r²SCAN made most magnetic metals' net moments too large, a few by over half. A weak moment can be several times too large, and even a large one may not be real."], "caution": "Some of these results are doubtful; see the notes after them.", "structure": {"cell": {"a": 4.866, "c": 23.522}, "sites": [["La", "3a", 0, 0, 0], ["Mg", "6c", 0, 0, 0.1451], ["Ni", "3b", 0, 0, 0.5], ["Ni", "6c", 0, 0, 0.3337], ["Ni", "18h", 0.1652, 0.8348, 0.248]], "relaxed_in": "r²SCAN", "starting_structure": "a measured one from the Crystallography Open Database"}, "values": {"magnetic_order": "ferromagnetic", "kind_of_order_is_decided_in_this_method": true, "net_moment_μB_per_formula_unit": 3.19, "magnetisation_T": 0.23, "site_moments_μB": {"La": -0.06, "Ni1": 0.33, "Ni2": 0.39, "Ni3": 0.45}, "spin_polarisation_at_fermi_level_percent": -50, "list_of_orders": [{"order": "parallel spins", "energy_meV_per_magnetic_atom": 0}, {"order": "spins opposed in all of the Ni3–Ni3 pairs at 4.02 Å (0.3 μB on only 7/9 of the Ni)", "energy_meV_per_magnetic_atom": 12.4}, {"order": "spins opposed in half of the Ni2–Ni3 pairs at 2.45 Å and all of the Ni3–Ni3 pairs at 4.02 Å (0.2 μB on only 8/9 of the Ni)", "energy_meV_per_magnetic_atom": 18.0}]}, "ground_state": {"method": "r²SCAN", "program": "dft", "energy_above_hull_meV_per_atom": 8}, "notes_on_the_results": {"notes": ["By their coarse meshes of k-points, the list's energies can be several meV off.", "The polarisation is averaged over about 0.1 eV, and is negative since it favours the minority spin.", "DFT often gives a metal weak moments that the real one lacks, so this one's may not be real.", "This is the lowest state found from 14 collinear starts. The list's distances and energies, per Ni, are from rougher runs with fewer k-points, on the structure relaxed from parallel spins. With the two compared states relaxed and with the full k-points, the best other state lies 11.7 meV per Ni higher. The list leaves out the state without moments, which lies at +19.1."]}}